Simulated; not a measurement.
{"formula": "HfTi2NiPd3As4", "space_group": "Pm", "property": "plasma frequency and Fermi velocity", "method": {"name": "r²SCAN", "program": "The DFT code and BoltzTraP2 26.3.1", "known_error": "In our tests on 28 metals, its plasma frequencies missed the measured ones by 13% in the median and were mostly too high, most of all in the magnets Fe and FeSn, at 1.7 and 2.6 times the measured."}, "notes": ["BoltzTraP2 interpolated the bands from 819 irreducible k-points. The sums over the Fermi surface are at 300 K, without spin–orbit coupling. The plasma frequency is Drude's, unscreened. All electrons are taken to have one mean free path λ, which isn't calculated. Correlations that make electrons heavier are left out."], "caution": "Some of these results are doubtful; see the notes after them.", "values": {"plasma_frequency_eV": 0.96, "rms_fermi_velocity_1e5_m_per_s": 2.19, "resistivity_times_mean_free_path_1e-16_ohm_m2": 127, "lowest_plasma_frequency_eV": 0.73, "highest_plasma_frequency_eV": 1.12, "resistivity_times_mean_free_path_along_best_axis_1e-16_ohm_m2": 93.2, "resistivity_times_mean_free_path_along_worst_axis_1e-16_ohm_m2": 206}, "structure": {"cell": {"a": 6.348, "b": 3.791, "c": 7.567, "beta": 91.79}, "sites": [["Hf", "1a", 0, 0, 0], ["Ti", "1b", 0.0798, 0.5, 0.3756], ["Ti", "1b", 0.5718, 0.5, 0.4933], ["Ni", "1a", 0.3912, 0, 0.249], ["Pd", "1a", 0.9015, 0, 0.6282], ["Pd", "1b", 0.185, 0.5, 0.7565], ["Pd", "1b", 0.6828, 0.5, 0.1166], ["As", "1a", 0.3057, 0, 0.5505], ["As", "1a", 0.784, 0, 0.3161], ["As", "1b", 0.2882, 0.5, 0.0835], ["As", "1b", 0.7465, 0.5, 0.7982]], "relaxed_in": "r²SCAN", "starting_structure": "a calculated one from the Open Quantum Materials Database"}, "ground_state": {"method": "r²SCAN", "program": "dft", "energy_above_hull_meV_per_atom": 19, "magnetic_order": "none"}, "notes_on_the_results": {"notes": ["The plasma frequency is 1.12 eV along b, 1.00 at 19° from the normal to the bc plane and 0.73 at 19° from c, with a root mean square of 0.96. On their own k-mesh, these sums have 0.12 states per eV and atom at the Fermi level.", "The resistivity times λ is 93.2 × 10⁻¹⁶ Ω m² along b, 123 at 17° from the normal to the bc plane and 206 at 17° from c, with a harmonic mean of 127.", "In this method it has few carriers, whose number rests on a slight overlap of the bands, so these figures are only rough."]}, "run_times": {"this_property": ["r²SCAN single point with band energies, 5 runs (11 atoms, 240 k-points): from 22 s (bands at 117 k-points) to 65 s (bands at 819 k-points) on 16 vCPUs (AMD EPYC), summing to 3.2 min.", "BoltzTraP2, band interpolation and Boltzmann transport, 3 runs (11 atoms, 4 bands): from 3 s (117 irreducible k-points) to 5 s (819 irreducible k-points) on 4 vCPUs (AMD EPYC), summing to 11 s.", "Together these used 53 vCPU-minutes."]}}